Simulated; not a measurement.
{"formula": "YAu4Bi", "space_group": "P6/mmm", "property": "optical response and colour of a metal", "method": {"name": "r²SCAN", "program": "dft", "known_error": "In our tests on 21 metals, its reflectance near 633 nm missed the measured one by 4 percentage points in the median, but by 19 to 28 in copper, TiN and AuAl₂, and in an earlier test by 38 in VN."}, "notes": ["The spectrum is that of independent particles, without local fields or spin–orbit coupling. The free electrons' damping isn't calculated, but taken as 0.1 eV. The transitions between bands are smeared by 0.1 eV, and their lifetimes, which would smooth peaks and dips, are left out.", "A reflectance is a flat surface's at normal incidence, and the colour is that of its mirror reflection in daylight. They and ε are means over polarisations. The film is free-standing and has that mean ε, and the sunlight is AM1.5G. The sphere is far smaller than the wavelength, and a value for a range is a mean over photon energy.", "r²SCAN puts the filled d bands of Au too high, so any transitions from them begin too low, in a true metal by some tenths of an eV.", "The lowest plasmon is taken as the first energy at which ε₁ rises through zero with an ε₂ under 2, or under 5 if that zero is sharp. The strongest peak of energy loss can lie far higher. Over 8 eV ε₁ often grazes zero, so the plasmon can be many eV wide, and another zero could have counted. Its energy hasn't been tested against measurement."], "values": {"unscreened_plasma_energy_of_free_electrons_eV": 6.16, "least_unscreened_plasma_energy_over_polarisations_eV": 5.35, "polarisation_of_plasmon_and_onset": "across c", "lowest_plasmon_eV": 11.21, "interband_onset_eV": null, "reflectance_percent": {"450 nm": 61, "550 nm": 73, "633 nm": 75, "650 nm": 75}, "permittivity_at_633_nm": {"ε1": -15, "ε2": 19}, "interband_ε2": {"0.5 eV": 75, "0.75 eV": 63, "1 eV": 31, "1.25 eV": 30, "1.5 eV": 28, "2 eV": 17, "3 eV": 6.7, "5 eV": 7.7}, "plasmonic_quality_−ε1/ε2_at_633_nm": 0.83, "colour_CIELAB": {"L*": 88, "a*": -2, "b*": 10, "C*": 10}, "sunlight_absorbed_by_an_opaque_piece_percent": 28, "daylight_through_a_10_nm_film_percent": 27, "width_of_hyperbolic_range_eV": 0.0, "absorption_of_a_small_sphere_in_water_um2_per_um3": {"400 to 700 nm": 23, "700 to 1350 nm": 3.4}, "mean_interband_ε2_from_800_to_2500_nm": 44}, "structure": {"cell": {"a": 4.819, "c": 6.412}, "sites": [["Y", "1a", 0, 0, 0], ["Au", "4h", "1/3", "2/3", 0.2329], ["Bi", "1b", 0, 0, 0.5]], "relaxed_in": "r²SCAN", "starting_structure": "a calculated one from the Alexandria database"}, "ground_state": {"method": "r²SCAN", "program": "dft", "energy_above_hull_meV_per_atom": 72, "magnetic_order": "none"}, "notes_on_the_results": {"notes": ["The free electrons' plasma energy is 6.16 eV (6.5 across c and 5.3 along c). The plasmon is given for light polarised across c, where the crystal conducts best. That polarisation's ε₁ first rises through zero at 3.88 eV, but with an ε₂ of 6.8 that is too damped to count as a plasmon. The lowest zero that is sharp, or has little loss, is the plasmon at 11.21 eV.", "Up to 8 eV, the mean ε₂ of the transitions between bands has local peaks of 81 at 0.6 eV and 8.2 at 5.1 eV. For light polarised across c, the ε₂ of the transitions between bands is already over 1 at 0.3 eV, the lowest energy that is looked at, so no onset is given. A clear window, in which it stays under 1 just above the plasmon, is looked for only where the plasmon lies under 5 eV.", "At 633 nm, by axis, ε is −19 + 12i across c and −8.0 + 32i along c. Depending on the polarisation, it reflects 80% across c and 66% along c, a contrast of 15 points by the unrounded values.", "The absorption of a small sphere of it in water has no strong, clear peak between 0.5 and 5 eV, but rises to 60 μm² per μm³ by 5 eV. The sphere's plasmon needs ε₁ near −3.5 and a small ε₂.", "From 4.62 eV to 5.12 eV, ε₁ is negative for one polarisation and positive for another, and that is the widest of several such stretches. But to count as hyperbolic it has to be larger in size than ε₂ in both, and no such range is 0.05 eV wide. Within that stretch it comes nearest at 4.67 eV, where ε is 0.64 + 7.7i across c and −0.91 + 9.1i along c."]}, "run_times": {"this_property": ["r²SCAN single point with independent-particle optics (6 atoms, 567 k-points, 96 bands, k·p interpolation between the k-points): 40 s on 4 vCPUs (AMD EPYC)."]}}